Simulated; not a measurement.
{"formula": "NaLaNb2O7", "space_group": "I-4m2", "property": "Bader charges", "method": {"name": "r²SCAN, with Bader's analysis of the density", "program": "our DFT code", "known_error": "In our tests on over 100 crystals, our DFT code's and VASP's mean charges of an element differed by 0.01 e in the median, and by about 0.3 e at most, in perchlorates, where our DFT code's match a calculation with all the electrons."}, "notes": ["Sites are numbered by element in the order of the structure's list, and are given only where an element's atoms differ by 0.05 e or more.", "A Bader charge is not an oxidation state: in a salt it's usually smaller, and in an alloy it also counts how the atoms share the space.", "Our own script averages the atoms' charges, and gives any maximum of the density on a bond between two like atoms of a non-metal or metalloid to those atoms.", "The remaining notes are on the crystal's structure and ground state.", "The gap in r²SCAN is typically 20 to 30% too narrow, by our tests."], "structure": {"cell": {"a": 3.889, "c": 21.342}, "sites": [["Na", "2a", 0, 0, 0], ["La", "2c", 0, 0.5, 0.25], ["Nb", "4f", 0, 0.5, 0.6432], ["O", "2d", 0, 0.5, 0.75], ["O", "4e", 0, 0, 0.1626], ["O", "4e", 0, 0, 0.3361], ["O", "4f", 0, 0.5, 0.56]], "relaxed_in": "r²SCAN", "starting_structure": "a calculated one from the Materials Project"}, "values": {"mean_charges_e": {"Na": 0.9, "La": 2.2, "Nb": 2.85, "O": -1.26}, "charges_of_unlike_sites_e": {"O1": -1.39, "O2": -1.29, "O3": -1.28, "O4": -1.14}, "mean_basin_volumes_Å3": {"Na": 9.8, "La": 17.3, "Nb": 9.3, "O": 15.8}}, "ground_state": {"method": "r²SCAN", "program": "our DFT code", "energy_above_hull_meV_per_atom": 53, "magnetic_order": "none"}, "notes_on_the_results": {"notes": ["The basins leave out 3% of the cell, where the density is under 0.001 electrons per bohr³."]}, "run_times": {"this_property": ["Our DFT code, r²SCAN single point with Bader charges (11 atoms, 256 k-points): 14 s on 4 vCPUs (Intel Xeon)."]}}